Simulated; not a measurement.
{"formula": "RhPtIn4", "space_group": "P4/mmm", "property": "Bader charges", "method": {"name": "r²SCAN, with Bader's analysis of the density", "program": "our DFT code", "known_error": "In our tests on over 100 crystals, our DFT code's and VASP's mean charges of an element differed by 0.01 e in the median, and by about 0.3 e at most, in perchlorates, where our DFT code's match a calculation with all the electrons."}, "notes": ["A Bader charge is not an oxidation state: in a salt it's usually smaller, and in an alloy it also counts how the atoms share the space.", "Our own script averages the atoms' charges, and gives any maximum of the density on a bond between two like atoms of a non-metal or metalloid to those atoms.", "Electrons between the atoms, as in an electride, count as an atom's unless the density has a maximum there.", "The values leave out spin–orbit coupling."], "structure": {"cell": {"a": 4.483, "c": 6.41}, "sites": [["Rh", "1a", 0, 0, 0], ["Pt", "1d", 0.5, 0.5, 0.5], ["In", "4i", 0, 0.5, 0.2449]], "relaxed_in": "r²SCAN", "starting_structure": "a calculated one from the Alexandria database"}, "values": {"mean_charges_e": {"Rh": -1.04, "Pt": -1.31, "In": 0.59}, "mean_basin_volumes_Å3": {"Rh": 22.3, "Pt": 25.6, "In": 20.2}}, "ground_state": {"method": "r²SCAN", "program": "our DFT code", "energy_above_hull_meV_per_atom": 22, "magnetic_order": "none"}, "run_times": {"this_property": ["Our DFT code, r²SCAN single point with Bader charges (6 atoms, 640 k-points): 13 s on 4 vCPUs (Intel Xeon)."]}}